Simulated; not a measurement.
{"formula": "Rh2Pt", "space_group": "Pnma", "property": "band gap", "method": {"name": "HSE06, without phonons or spin–orbit coupling", "program": "dft", "known_error": "In our tests HSE06 closed several narrow gaps, of up to 0.3 eV, and an optical one of 0.75 eV. A zero can also be false where the real crystal has a lower symmetry."}, "structure": {"cell": {"a": 5.442, "b": 3.846, "c": 8.161}, "sites": [["Rh", "4c", 0.1236, 0.25, 0.0826], ["Rh", "4c", 0.1244, 0.25, 0.7528], ["Pt", "4c", 0.1264, 0.25, 0.4147]], "relaxed_in": "r²SCAN", "starting_structure": "a calculated one from the Open Quantum Materials Database"}, "values": {"band_gap_eV": 0.0, "band_gap_with_spin_orbit_eV": null}, "ground_state": {"method": "r²SCAN", "program": "dft", "energy_above_hull_meV_per_atom": 3, "band_gap_eV": 0.0, "band_gap_with_spin_orbit_eV": 0.0, "magnetic_order": "none"}, "notes_on_the_results": {"notes": ["HSE06 with spin–orbit coupling wasn't run, since so plain a metal would have no gap with it either."]}, "run_times": {"this_property": ["HSE06 single point with band energies (12 atoms, 108 k-points, bands at 14 k-points): 57 s on 16 vCPUs (AMD EPYC)."]}}